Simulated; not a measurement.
{"formula": "Ba12RhPt5", "space_group": "C2/m", "property": "orbital make-up of the electronic states", "method": {"name": "r²SCAN+rVV10, with Löwdin's projections of the states", "program": "our DFT code", "known_error": "In our tests on 61 crystals, our DFT code and VASP agreed within 0.05 eV on a centre and 1 point on a share nine times in ten, but another choice of orbitals often changes a share by 10 to 60% of itself, and typically moves a centre by 0.1 eV, or by 0.3 for an early metal's d and 0.7 for a metal's p."}, "notes": ["Our DFT code projects the states on free atoms' orbitals, made orthogonal by Löwdin's method, and our own script averages over energy, so counts and shares are approximate.", "A shell's centre is the mean energy of the middle 80% of its filled states, over all its element's atoms, and its marks are the means around their 10% and 90% points. Its count includes its share of the bonds, so a formally empty shell has one too.", "Energies are from the Fermi level, and states are counted down to −12 eV, or −17 for Ba 5p. A shell may have gaps between its marks, so its centre is a mean and needn't be a level. Weight in a distant band can pull a mark far out, and the centre too.", "Densities of states are of both spins, and are converged to about 5%, except beside narrow peaks and in dips. Those at the Fermi level are averaged over about 0.1 eV, so beside a steep edge they take in its tail.", "The rest of the states lies in shells that aren't named, such as most elements' outer s, or in no orbital, as between the atoms. Most metals' empty p shells aren't projected on, so their neighbours' counts and shares take in part of that weight.", "The empty d shell of Ba is projected on for the shares, and not for the counts.", "The d shell of Ba is wide enough to take in part of the neighbours' states, so its weight at the Fermi level can be too high.", "These states are calculated without spin–orbit coupling, which would split Ba 5p and Pt 5d."], "values": {"filled_shells": {"Ba 5p": {"electrons_per_atom": 6.0, "centre_eV": -14.01, "lower_mark_eV": -14.3, "upper_mark_eV": -13.8}, "Rh 4d": {"electrons_per_atom": 9.1, "centre_eV": -1.64, "lower_mark_eV": -1.8, "upper_mark_eV": -1.5}, "Pt 5d": {"electrons_per_atom": 9.5, "centre_eV": -2.9, "lower_mark_eV": -3.2, "upper_mark_eV": -2.7}}, "states_at_the_fermi_level_per_eV_per_atom": 0.4, "mean_states_per_eV_per_atom_in_ranges_from_the_fermi_level": {"−1.5 to 0 eV": 0.51, "−0.3 to 0 eV": 0.49, "0 to 0.3 eV": 0.49, "0 to 1.5 eV": 0.97}, "shares_at_the_fermi_level_percent": {"Ba 5d": 65, "Pt 5d": 2, "Rh 4d": 1, "the rest": 32}, "states_at_the_fermi_level_per_eV_per_atom_of_its_element": {"Ba 5d": 0.39, "Rh 4d": 0.075, "Pt 5d": 0.028}}, "structure": {"cell": {"a": 7.859, "b": 13.6, "c": 14.999, "beta": 100.25}, "sites": [["Ba", "4i", 0.1283, 0, 0.3872], ["Ba", "4i", 0.288, 0, 0.8885], ["Ba", "8j", 0.1282, 0.3334, 0.3861], ["Ba", "8j", 0.2012, 0.163, 0.1115], ["Rh", "2a", 0, 0, 0], ["Pt", "2d", 0, 0.5, 0.5], ["Pt", "4g", 0, 0.3333, 0], ["Pt", "4h", 0, 0.1672, 0.5]], "relaxed_in": "r²SCAN+rVV10", "starting_structure": "a calculated one from the Alexandria database"}, "ground_state": {"method": "r²SCAN+rVV10", "program": "our DFT code", "energy_above_hull_meV_per_atom": 1, "magnetic_order": "none"}, "notes_on_the_results": {"notes": ["Within 1.5 eV of the Fermi level the density of states, per eV and atom and averaged over about 0.1 eV, is highest (1.74) at +1.25 eV. Within 1.5 eV of the Fermi level it is lowest (0.13) at −1.15 eV."]}, "run_times": {"this_property": ["Our DFT code, r²SCAN+rVV10 single point with density of states, 2 runs (18 atoms, 108 k-points, 500-point k-mesh for the density of states): 2.4 to 2.8 min each on 16 vCPUs (AMD EPYC).", "Of these, the runs added for the analysis of the shells (methods run: r²SCAN+rVV10) used 44 vCPU-minutes.", "Of these, the runs added for the analysis of the Fermi level (methods run: r²SCAN+rVV10) used 39 vCPU-minutes.", "A calculation may also rest on runs that weren't added for it."]}}